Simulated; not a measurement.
{"material": "amorphous Si₂Ta₂O₉ on monolayer MoS₂", "family": "amorphous insulators on monolayer channels", "design": {"channel": "MoS2", "host": "Si", "guest": "Ta", "share": 0.5, "nitrogen": 0}, "what": "one periodic stack of amorphous Si₂Ta₂O₉ and monolayer MoS₂, with two interfaces", "formula": "Mo12Ta18H8O85S24Si18", "method": "A stack is periodic, with one perfect trigonal prismatic sheet of 12 formula units between the two faces of a film of the insulator. The film was melted and quenched alone by the learned potential PET-MAD, with every mass set to 25 u, and four hydrogens on each face, which extra anions balance (two H₂O in an oxide). Restraints kept it within 21 Å, the anions apart, and each hydrogen on an anion near its face. That potential, with D3's dispersion, laid the sheet on the film and set the stack's height. Then r²SCAN+rVV10 relaxed its atoms for up to about eight steps at Γ, and r²SCAN at one other k-point lined up the sheet and the film's middle by the potentials at their atoms. The insulator's edges are medians over 6 cells of the glass alone, which PET-MAD quenched and r²SCAN relaxed. They are from PBE0 with 1/ε∞ of exact exchange, in one snapshot of PET-MAD's zero-point and 300 K vibrations. The sheet is cut from the 2H crystal, as r²SCAN+rVV10 relaxes that. Its edges are the free sheet's in HSE06, each moved as spin–orbit coupling moves r²SCAN's. The code is our DFT code, but for the crystal, the spin–orbit shifts and the glass's ε∞, which are VASP's.", "check_against_measurements": {"summary": "This method failed its check, against 20 barriers for holes by photoemission on MoS₂ and WS₂ of one or more layers. A change of insulator was 1.31 eV off (root mean square), where 0.5 was allowed and predicting no change gives 1.28. The values were 1.0 eV off, and the worst, one each of TiO₂ and ZnO, 2.5 eV. Three changes of channel on silica were 0.95 eV off, against 0.57. Six conduction edges by internal photoemission were from 0.4 eV too low to 1.4 eV too high. These figures are from before hydrogen was tethered to the anions in the melt. The channel's gap, which the barrier for electrons subtracts, is unchecked, as are the density, the permittivity and the bonds.", "properties": {}}, "caveats": ["The barriers rest on the dipoles of the film's faces, which the potential and the assumed amount of hydrogen set, and the standard errors leave that out. The potential feels no long-range field, and nothing keeps a film unpolarised. So a stack's barriers are for the film's middle, between faces whose own can differ by 2 eV. An insulator that is grown on a sheet may meet it quite differently, and its screening of the sheet's gap isn't included.", "A stack has a gap if r²SCAN gives it over 0.3 eV at its one k-point. The others are averaged in, and the mean is unsound if they are the majority.", "By our own rule, a cell is partly crystallised if its cations' strongest Bragg peak is over half a perfect crystal's. Glassy ones have 0.15 to 0.4 of it, and some lie between.", "The hybrid's gaps of these glasses can miss those of real films by about 2 eV either way. Silica's is 9.9 eV against a measured 8.9 (Afanas'ev and Stesmans, 2000).", "The quick quench leaves defects in some films, such as molecules of water, or silicon with under four anions."], "against_photoemission": "This very pair wasn't compared. In the check's SiO₂ on monolayer MoS₂, the insulator's conduction edge over the channel's valence edge is 1.41 eV above one group's measured value. In the check's SiO₂ on multilayer MoS₂, the insulator's conduction edge over the channel's valence edge is 0.97 eV above one group's measured value. This design may miss by another amount.", "this_stack": {"electron_barrier_ev": 1.025, "hole_barrier_ev": 3.645, "r2scan_gap_at_one_k_point_ev": 1.972}, "mean_of_all_stacks": {"electron_barrier_ev": 1.245, "hole_barrier_ev": 3.424, "percent_with_a_gap": 100.0}, "partly_crystallised": false, "strongest_bragg_peak_of_the_cations": 0.226, "closest_pair_across_without_hydrogen": {"atoms": "S–O", "angstrom": 3.01}, "hydrogens_on_no_anion": 0, "oxygens_with_two_or_more_hydrogens": 0, "silicons_with_under_four_anions": 0, "quench_ps": 13.8, "structure_from_learned_potential": {"lattice_angstrom": [[11.0, 0.0, 0.0], [-5.5, 9.526, 0.0], [0.0, 0.0, 26.505]], "sites_fractional": [["Mo", 0.1866, 0.6938, 0.0549], ["S", 0.8558, 0.3637, 0.9976], ["S", 0.8524, 0.3606, 0.1136], ["Mo", 0.3525, 0.0272, 0.0544], ["S", 0.0202, 0.694, 0.9964], ["S", 0.0211, 0.6948, 0.1137], ["Mo", 0.1864, 0.1941, 0.0552], ["S", 0.8537, 0.8608, 0.9959], ["S", 0.8523, 0.8612, 0.113], ["Mo", 0.3527, 0.5272, 0.0545], ["S", 0.0219, 0.1952, 0.9966], ["S", 0.0195, 0.1932, 0.1139], ["Mo", 0.5199, 0.8611, 0.0539], ["S", 0.186, 0.5272, 0.9962], ["S", 0.188, 0.5285, 0.1137], ["Mo", 0.5188, 0.3606, 0.0544], ["S", 0.1856, 0.0275, 0.9963], ["S", 0.1874, 0.028, 0.1133], ["Mo", 0.686, 0.6939, 0.0543], ["S", 0.3517, 0.3601, 0.996], ["S", 0.3533, 0.3618, 0.1134], ["Mo", 0.8542, 0.0284, 0.0542], ["S", 0.5192, 0.6935, 0.9956], ["S", 0.5196, 0.6945, 0.1127], ["Mo", 0.6862, 0.1951, 0.0539], ["S", 0.3519, 0.8602, 0.9958], ["S", 0.3541, 0.8614, 0.113], ["Mo", 0.8536, 0.5286, 0.0553], ["S", 0.5183, 0.1938, 0.9957], ["S", 0.5196, 0.1945, 0.1129], ["Mo", 0.0202, 0.8607, 0.0548], ["S", 0.6871, 0.5273, 0.9961], ["S", 0.6852, 0.5278, 0.1134], ["Mo", 0.0214, 0.361, 0.0554], ["S", 0.6874, 0.029, 0.9953], ["S", 0.6873, 0.03, 0.1117], ["O", 0.6711, 0.8058, 0.591], ["O", 0.1176, 0.3062, 0.7483], ["O", 0.0113, 0.6088, 0.7606], ["Ta", 0.985, 0.6066, 0.4449], ["O", 0.8485, 0.2868, 0.7196], ["O", 0.129, 0.2932, 0.33], ["O", 0.4157, 0.7359, 0.6151], ["O", 0.1975, 0.7611, 0.591], ["O", 0.4115, 0.8029, 0.4136], ["O", 0.3349, 0.3129, 0.7051], ["O", 0.7039, 0.1161, 0.5993], ["O", 0.4146, 0.5946, 0.356], ["Ta", 0.9954, 0.6494, 0.8274], ["O", 0.3162, 0.2489, 0.4316], ["O", 0.0107, 0.0119, 0.7712], ["O", 0.785, 0.5559, 0.825], ["Si", 0.7863, 0.4496, 0.6072], ["O", 0.0318, 0.8312, 0.8394], ["O", 0.0891, 0.9422, 0.5816], ["O", 0.723, 0.7893, 0.4008], ["O", 0.7069, 0.3092, 0.8971], ["Si", 0.6956, 0.6313, 0.4019], ["Ta", 0.1537, 0.9134, 0.3567], ["Si", 0.9893, 0.0081, 0.7117], ["O", 0.081, 0.9152, 0.2264], ["O", 0.8316, 0.4146, 0.4647], ["Ta", 0.0252, 0.7478, 0.5734], ["Ta", 0.0959, 0.1132, 0.4468], ["O", 0.6453, 0.8284, 0.4944], ["O", 0.8153, 0.8329, 0.2492], ["Ta", 0.3133, 0.3836, 0.7711], ["O", 0.5484, 0.6269, 0.2705], ["O", 0.5783, 0.6813, 0.6756], ["O", 0.8654, 0.8549, 0.6916], ["Si", 0.4892, 0.5291, 0.321], ["O", 0.1607, 0.1597, 0.5176], ["O", 0.5813, 0.0141, 0.6876], ["Si", 0.1017, 0.0959, 0.5725], ["Si", 0.5052, 0.4071, 0.5825], ["O", 0.5051, 0.4435, 0.7922], ["Ta", 0.2246, 0.673, 0.7545], ["O", 0.6294, 0.9151, 0.2126], ["O", 0.6445, 0.0938, 0.776], ["O", 0.4227, 0.8303, 0.7566], ["O", 0.6319, 0.5522, 0.3488], ["Ta", 0.8046, 0.8756, 0.5361], ["O", 0.1979, 0.7015, 0.8225], ["O", 0.9708, 0.5189, 0.8817], ["Si", 0.5321, 0.6861, 0.6185], ["O", 0.448, 0.274, 0.6218], ["O", 0.2336, 0.2495, 0.8219], ["O", 0.2136, 0.0971, 0.3286], ["O", 0.9512, 0.0479, 0.3921], ["O", 0.7136, 0.6315, 0.7431], ["O", 0.4325, 0.9898, 0.5966], ["Si", 0.8628, 0.3509, 0.8759], ["O", 0.8885, 0.6408, 0.2384], ["Si", 0.669, 0.4967, 0.7804], ["O", 0.046, 0.694, 0.5081], ["Si", 0.2496, 0.9761, 0.7212], ["Si", 0.9414, 0.7998, 0.2573], ["O", 0.8518, 0.7394, 0.5442], ["Ta", 0.4898, 0.3392, 0.4564], ["O", 0.6713, 0.3551, 0.759], ["O", 0.9312, 0.9682, 0.4827], ["O", 0.6732, 0.4849, 0.5836], ["O", 0.3957, 0.8158, 0.5222], ["O", 0.1533, 0.9891, 0.4221], ["Ta", 0.5587, 0.1255, 0.6422], ["O", 0.3115, 0.5528, 0.7747], ["O", 0.185, 0.2072, 0.2438], ["Si", 0.7849, 0.9532, 0.3849], ["O", 0.2916, 0.8757, 0.3341], ["O", 0.8623, 0.2051, 0.4992], ["O", 0.4631, 0.3374, 0.5265], ["Ta", 0.5296, 0.8943, 0.4689], ["Si", 0.5801, 0.9459, 0.7449], ["O", 0.216, 0.8213, 0.7102], ["Ta", 0.023, 0.3263, 0.6949], ["O", 0.5887, 0.2596, 0.4271], ["O", 0.1482, 0.0303, 0.69], ["Si", 0.2266, 0.2382, 0.3027], ["O", 0.2736, 0.057, 0.8784], ["O", 0.1148, 0.2947, 0.4318], ["O", 0.3884, 0.3663, 0.3084], ["O", 0.584, 0.0778, 0.4854], ["O", 0.7377, 0.9461, 0.3261], ["Ta", 0.0701, 0.3796, 0.3798], ["O", 0.6778, 0.8726, 0.7455], ["O", 0.383, 0.0996, 0.684], ["Ta", 0.7504, 0.2287, 0.4457], ["Si", 0.7491, 0.2639, 0.7686], ["O", 0.0184, 0.323, 0.6189], ["O", 0.1404, 0.5247, 0.7007], ["Si", 0.7084, 0.7592, 0.7153], ["O", 0.1626, 0.5584, 0.3385], ["O", 0.911, 0.2523, 0.9046], ["O", 0.8483, 0.3859, 0.5658], ["O", 0.0964, 0.7441, 0.3985], ["O", 0.7004, 0.3223, 0.6473], ["O", 0.8717, 0.2807, 0.3855], ["O", 0.4641, 0.5268, 0.5941], ["O", 0.9332, 0.0619, 0.5737], ["O", 0.5721, 0.5321, 0.4428], ["O", 0.2626, 0.0248, 0.7779], ["O", 0.854, 0.3184, 0.8157], ["O", 0.8323, 0.6259, 0.4182], ["Si", 0.3629, 0.8233, 0.5816], ["O", 0.9178, 0.6044, 0.6212], ["Ta", 0.646, 0.8264, 0.2706], ["O", 0.087, 0.5152, 0.4314], ["Ta", 0.8762, 0.2286, 0.5709], ["O", 0.6994, 0.0144, 0.4182], ["Ta", 0.3377, 0.7229, 0.3478], ["Si", 0.3056, 0.1991, 0.6617], ["O", 0.0095, 0.0568, 0.8782], ["O", 0.4623, 0.8015, 0.2942], ["O", 0.9665, 0.1236, 0.684], ["O", 0.9891, 0.8207, 0.3165], ["Ta", 0.1359, 0.0421, 0.8308], ["O", 0.1977, 0.1956, 0.6173], ["H", 0.0916, 0.8911, 0.1924], ["H", 0.9215, 0.5883, 0.2572], ["H", 0.1512, 0.1111, 0.2331], ["H", 0.5489, 0.9261, 0.207], ["H", 0.9504, 0.2026, 0.887], ["H", 0.6803, 0.3776, 0.8883], ["H", 0.9286, 0.9736, 0.8905], ["H", 0.3476, 0.0393, 0.8689]]}, "structure_after_r2scan": {"lattice_angstrom": [[11.0, 0.0, 0.0], [-5.5, 9.526, 0.0], [0.0, 0.0, 26.505]], "sites_fractional": [["Mo", 0.2316, 0.7443, 0.0589], ["S", 0.8982, 0.4118, 0.0003], ["S", 0.8973, 0.411, 0.1177], ["Mo", 0.3973, 0.0778, 0.0594], ["S", 0.0649, 0.7447, 0.9998], ["S", 0.0646, 0.7446, 0.1175], ["Mo", 0.2312, 0.2445, 0.0594], ["S", 0.8982, 0.9113, 0.9994], ["S", 0.8969, 0.9115, 0.1171], ["Mo", 0.3974, 0.5774, 0.0585], ["S", 0.0667, 0.2454, 0.0], ["S", 0.0636, 0.2442, 0.1178], ["Mo", 0.5652, 0.9115, 0.0586], ["S", 0.2307, 0.5778, 0.9996], ["S", 0.2314, 0.5775, 0.1177], ["Mo", 0.564, 0.4112, 0.059], ["S", 0.2315, 0.0785, 0.0002], ["S", 0.2306, 0.0777, 0.1182], ["Mo", 0.731, 0.7441, 0.0582], ["S", 0.3972, 0.4103, 0.9999], ["S", 0.3979, 0.4119, 0.118], ["Mo", 0.8982, 0.0787, 0.0581], ["S", 0.5641, 0.7443, 0.9994], ["S", 0.5647, 0.7434, 0.117], ["Mo", 0.7307, 0.2449, 0.0584], ["S", 0.3977, 0.9117, 0.0001], ["S", 0.3988, 0.9108, 0.118], ["Mo", 0.8974, 0.5779, 0.0589], ["S", 0.562, 0.2436, 0.0004], ["S", 0.5647, 0.245, 0.118], ["Mo", 0.0647, 0.9117, 0.0587], ["S", 0.7308, 0.5767, 0.9995], ["S", 0.7309, 0.5784, 0.1176], ["Mo", 0.0646, 0.4111, 0.0588], ["S", 0.7307, 0.0782, 0.9993], ["S", 0.7327, 0.0797, 0.1167], ["O", 0.6594, 0.7917, 0.5898], ["O", 0.1055, 0.2919, 0.7476], ["O", 0.0024, 0.5892, 0.7591], ["Ta", 0.9683, 0.5919, 0.4435], ["O", 0.8391, 0.2726, 0.719], ["O", 0.1099, 0.2777, 0.3281], ["O", 0.4028, 0.7203, 0.6146], ["O", 0.1846, 0.7474, 0.5899], ["O", 0.3953, 0.7885, 0.4128], ["O", 0.3216, 0.297, 0.7037], ["O", 0.694, 0.1034, 0.5982], ["O", 0.3907, 0.5763, 0.3551], ["Ta", 0.9865, 0.6348, 0.8255], ["O", 0.301, 0.2396, 0.429], ["O", 0.0016, 0.9977, 0.7695], ["O", 0.7764, 0.5421, 0.8231], ["Si", 0.7731, 0.4344, 0.6056], ["O", 0.0219, 0.8168, 0.8366], ["O", 0.0749, 0.9273, 0.5789], ["O", 0.7094, 0.7743, 0.3989], ["O", 0.7081, 0.2946, 0.8999], ["Si", 0.6781, 0.6146, 0.3996], ["Ta", 0.1363, 0.9026, 0.3556], ["Si", 0.9801, 0.9932, 0.71], ["O", 0.0629, 0.8952, 0.2276], ["O", 0.8162, 0.3991, 0.465], ["Ta", 0.0118, 0.7326, 0.5721], ["Ta", 0.0819, 0.1028, 0.4452], ["O", 0.632, 0.8128, 0.4932], ["O", 0.7958, 0.8185, 0.2492], ["Ta", 0.3024, 0.3675, 0.77], ["O", 0.5289, 0.6197, 0.2693], ["O", 0.5682, 0.667, 0.6745], ["O", 0.8562, 0.8398, 0.6897], ["Si", 0.4689, 0.5173, 0.3185], ["O", 0.1466, 0.1474, 0.516], ["O", 0.5721, 0.0003, 0.6867], ["Si", 0.0881, 0.0816, 0.5709], ["Si", 0.4914, 0.3915, 0.581], ["O", 0.4956, 0.4294, 0.79], ["Ta", 0.216, 0.6579, 0.7531], ["O", 0.6195, 0.9262, 0.2156], ["O", 0.6363, 0.0787, 0.7755], ["O", 0.415, 0.8147, 0.7546], ["O", 0.6092, 0.5358, 0.3469], ["Ta", 0.7922, 0.8604, 0.5346], ["O", 0.1906, 0.6921, 0.8204], ["O", 0.965, 0.5092, 0.88], ["Si", 0.5206, 0.672, 0.6176], ["O", 0.4366, 0.2596, 0.6208], ["O", 0.2241, 0.2343, 0.8205], ["O", 0.1992, 0.0866, 0.3273], ["O", 0.9367, 0.0337, 0.3905], ["O", 0.705, 0.6161, 0.7411], ["O", 0.4222, 0.9748, 0.5958], ["Si", 0.8616, 0.3397, 0.8762], ["O", 0.8623, 0.6229, 0.2408], ["Si", 0.6596, 0.4814, 0.7789], ["O", 0.0301, 0.6748, 0.5074], ["Si", 0.2403, 0.9615, 0.7199], ["Si", 0.9203, 0.7838, 0.258], ["O", 0.8379, 0.7227, 0.5415], ["Ta", 0.4733, 0.3262, 0.4552], ["O", 0.6615, 0.3388, 0.7584], ["O", 0.9174, 0.9559, 0.4813], ["O", 0.6594, 0.4659, 0.5801], ["O", 0.3835, 0.8001, 0.5217], ["O", 0.142, 0.98, 0.4215], ["Ta", 0.5484, 0.1109, 0.6414], ["O", 0.3, 0.5372, 0.7739], ["O", 0.1606, 0.1876, 0.2422], ["Si", 0.7697, 0.9384, 0.3835], ["O", 0.2697, 0.86, 0.3325], ["O", 0.8484, 0.1902, 0.4975], ["O", 0.4438, 0.3208, 0.5252], ["Ta", 0.5163, 0.879, 0.4679], ["Si", 0.5724, 0.9319, 0.7438], ["O", 0.2067, 0.8067, 0.7087], ["Ta", 0.0133, 0.3117, 0.6937], ["O", 0.5721, 0.2443, 0.4275], ["O", 0.1383, 0.0143, 0.6881], ["Si", 0.2085, 0.2246, 0.3002], ["O", 0.2632, 0.0394, 0.8763], ["O", 0.0985, 0.2841, 0.4306], ["O", 0.369, 0.3553, 0.304], ["O", 0.5707, 0.0623, 0.4852], ["O", 0.7214, 0.9342, 0.3251], ["Ta", 0.0527, 0.3657, 0.3775], ["O", 0.6708, 0.8594, 0.7438], ["O", 0.373, 0.0851, 0.6828], ["Ta", 0.7344, 0.2139, 0.4452], ["Si", 0.7411, 0.2494, 0.7686], ["O", 0.0086, 0.3082, 0.617], ["O", 0.1326, 0.5095, 0.6983], ["Si", 0.6995, 0.7443, 0.7139], ["O", 0.1413, 0.5442, 0.3365], ["O", 0.9209, 0.2511, 0.9047], ["O", 0.8368, 0.3717, 0.5647], ["O", 0.0807, 0.7358, 0.3995], ["O", 0.6889, 0.3087, 0.6463], ["O", 0.8547, 0.2667, 0.3844], ["O", 0.4529, 0.5127, 0.5932], ["O", 0.9198, 0.0464, 0.5724], ["O", 0.5575, 0.5195, 0.4419], ["O", 0.2543, 0.0121, 0.7762], ["O", 0.8449, 0.3038, 0.816], ["O", 0.8131, 0.6041, 0.4146], ["Si", 0.3505, 0.8081, 0.581], ["O", 0.902, 0.5905, 0.6199], ["Ta", 0.6284, 0.8201, 0.2686], ["O", 0.0711, 0.5024, 0.4293], ["Ta", 0.8662, 0.2153, 0.5696], ["O", 0.6853, 0.9991, 0.4176], ["Ta", 0.3178, 0.7087, 0.3476], ["Si", 0.2938, 0.1829, 0.6605], ["O", 0.0035, 0.0443, 0.8779], ["O", 0.4447, 0.789, 0.2956], ["O", 0.9586, 0.1093, 0.6819], ["O", 0.9684, 0.8093, 0.3175], ["Ta", 0.1253, 0.0258, 0.8296], ["O", 0.1868, 0.1799, 0.6155], ["H", 0.0753, 0.8669, 0.1943], ["H", 0.9195, 0.5806, 0.2455], ["H", 0.1319, 0.0928, 0.2313], ["H", 0.5418, 0.9202, 0.1966], ["H", 0.9554, 0.1955, 0.8881], ["H", 0.6774, 0.3616, 0.8942], ["H", 0.9381, 0.9696, 0.8995], ["H", 0.3371, 0.0193, 0.8692]]}, "definitions": "The barrier for holes is the channel's valence edge less the insulator's, and that for electrons is the insulator's conduction edge less the channel's. By our own rule, the glass's valence edge passes over one filled level for every 20 anions, which in oxides usually puts it 0.2 to 0.7 eV under the highest, and with nitrogen can put it further. Its conduction edge passes over up to as many empty levels that are spread over fewer than ten atoms.", "run_times": ["r²SCAN and HSE06 on the channel in our DFT code, 2 runs (3 to 12 atoms): 8 to 30 s each on 16 vCPUs (AMD EPYC, Intel Xeon).", "melt, quench and vibrations of the glass with PET-MAD, 6 runs (104 atoms): 1,718 to 2,191 s each on 4 vCPUs (AMD EPYC).", "r²SCAN relaxation of the glass in our DFT code, 6 runs (104 atoms): 182 to 539 s each on 16 vCPUs (AMD EPYC, Intel Xeon).", "levels of the glass in our DFT code, once with HSE06 and twice with dielectric-dependent PBE0, 6 runs (104 atoms): 229 to 577 s each on 16 vCPUs (AMD EPYC, Intel Xeon).", "melt and quench of the film with PET-MAD, 16 runs (129 atoms): 818 to 2,150 s each on 4 vCPUs (AMD EPYC, Intel Xeon).", "relaxation of the sheet on the film with PET-MAD and D3, 16 runs (165 atoms): 249 to 779 s each on 4 vCPUs (AMD EPYC, Intel Xeon).", "r²SCAN+rVV10 relaxation of the stack in our DFT code, 16 runs (165 atoms): 58 to 163 s each on 16 vCPUs (AMD EPYC, Intel Xeon)."]}